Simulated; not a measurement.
{"formula": "Mg2TeS", "space_group": "P3m1", "property": "point defect", "of": {"defect": "Al on Mg's site", "site": ["Mg", "1b", "1/3", "2/3", 0.4371]}, "method": {"name": "HSE06 supercell at one k-point, with the atoms held where r²SCAN+rVV10 left them after a search in PBEsol, and corrected for its size", "program": "VASP 6.6.1, with our DFT code for the band gap and the permittivities, and pydefect 0.10.1 for the correction"}, "notes": ["Charges from +1 to −1 were calculated, in a supercell of 48 atoms whose images lie 11.0 Å apart. There, at one mean-value k-point, away from Γ, VASP relaxed 13 defect structures with PBEsol, and then, with r²SCAN+rVV10, the best at each charge that the defect held. A relaxation stops, often at its first step in the second functional, once it is predicted to gain under 4 meV more in the first or 8 meV in the second, and that gain is counted. One that runs out of steps may have up to 50 meV left. The size correction (after Kumagai and Oba) uses a static permittivity of 7.0 to 7.7 by axis. Of two sites it is on the one that is lowest at a charge of +1, by 0.81 eV in PBEsol. Its other charges were started only there, and on another site its levels may differ.", "Only the nearest neighbours are listed, so longer bonds may be left out.", "A shallow level's depth isn't the hybrid's own, since the model takes its mass and permittivity from the study in r²SCAN.", "The remaining notes are on the crystal's structure and ground state.", "The gap in r²SCAN+rVV10 is typically 20 to 30% too narrow, by our tests.", "With spin–orbit coupling a gap in r²SCAN+rVV10 is usually too narrow, so it needn't be nearer the real one than the gap without."], "caution": "Some of these results are doubtful; see the notes after them.", "structure": {"cell": {"a": 4.275, "c": 6.96}, "sites": [["Mg", "1a", 0, 0, 0], ["Mg", "1b", "1/3", "2/3", 0.4371], ["Te", "1a", 0, 0, 0.5984], ["S", "1b", "1/3", "2/3", 0.0867]], "relaxed_in": "r²SCAN+rVV10", "starting_structure": "a calculated one from the Open Quantum Materials Database"}, "values": {"host_band_gap_eV": 2.4, "stable_charges": [1, 0], "transition_levels": [{"charges": "+1/0", "above_valence_band_eV": 2.33, "below_conduction_band_eV": 0.07, "kind": "shallow donor"}]}, "ground_state": {"method": "r²SCAN+rVV10", "program": "our DFT code", "energy_above_hull_meV_per_atom": 91, "magnetic_order": "none"}, "notes_on_the_results": {"notes": ["VASP then ran HSE06 on two of the defect's structures and on the perfect cell, with the atoms held. Those are the states that were stable in r²SCAN or might become so, and the hybrid hasn't tested any other charge. The valence-band top is the perfect cell's highest level, moved by r²SCAN's step from its k-point to the true top, and the gap of 2.4 eV is HSE06's by our DFT code. These values leave out spin–orbit coupling, which narrows the ground state's gap by 0.27 eV.", "As the Fermi level rises through the gap, the defect's charge goes from +1 to 0. (+1/0) is shallow: no deeper state of its electron was found, and a hydrogen-like model with a calculated band mass of 0.27 free-electron masses binds it by roughly 0.07 eV. No negative state was found to be stable in the gap.", "Counting from the valence-band top, the study from r²SCAN+rVV10's energies, in the same gap, has (+1/0) shallow, about 0.07 eV from the conduction-band bottom by a hydrogen-like model.", "At a charge of +1, it has 1 S at 2.30 Å and 3 Te at 2.59 Å, where Mg had 1 S at 2.44 Å and 3 Te at 2.71 Å.", "In HSE06 some of the charge is in a band at a charge of 0, so that state is left out.", "These further numbers aren't settled. A state at a charge of 0 isn't counted, since some of the charge is in a band. If it is counted, then by HSE06's own states, at +1 and 0, (+1/0) lies 0.31 eV inside the conduction band. The energy of so spread an electron depends on the cell. At its one k-point, the perfect crystal's lowest empty level lies 0.67 eV above the conduction-band bottom, and the electron gains up to 0.10 eV by exchange with itself.", "The remaining notes are on the crystal's structure and ground state.", "Another structure of this formula, one from Alexandria in space group I-42d, lies 35 meV per atom below the crystal."], "on_the_method": {"known_error": "Twenty donors' levels were 0.13 eV from measured ones on average, but the eight deeper than 0.1 eV were 0.3 off and the worst 1.2."}}, "run_times": {"this_property": ["Our DFT code, r²SCAN single point, 2 runs (4 atoms): 9 s (108 k-points) and 10 s (450 k-points) on 4 vCPUs (AMD EPYC).", "Our DFT code, r²SCAN single point with band energies, 2 runs (4 atoms, 108 k-points): 6 s (bands at 3 k-points) and 11 s (bands at 69 k-points) on 4 vCPUs (AMD EPYC).", "Our DFT code, HSE06 single point (4 atoms, 108 k-points): 23 s on 16 vCPUs (Intel Xeon).", "Our DFT code, r²SCAN single point with band energies (4 atoms, 240 k-points, bands at 4 k-points): 4 s on 4 vCPUs (Intel Xeon).", "Our DFT code, r²SCAN DFPT Γ-point phonons, permittivity and Born charges with their ground state (4 atoms, 196 k-points, further k-points of its own for the field's response): 49 s on 4 vCPUs (Intel Xeon).", "pydefect, finite-size charge corrections, 16 runs: 1 to 3 s each on 4 vCPUs (AMD EPYC), summing to 33 s.", "Its runs, timed or not, include those on the perfect crystal, and the semilocal search for the defect's structures."]}}